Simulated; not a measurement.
{"material": "amorphous Hf₇₇Al₂₃ oxide", "nominal_atomic_percent": {"Al": 7.97, "Hf": 26.69, "O": 65.34}, "how_its_cells_were_made": "The learned potential PET-MAD-S 1.6 cooled 6 melts of about 100 atoms (starting temperature 4200 to 4500 K) at 91 to 98 K/ps, with its pressure corrected to DFT's, to 45% of their starting temperature, and then to 300 K in a few ps. VASP, in r²SCAN+rVV10 without spin, then relaxed each glass's atoms and volume at 0 K. Springs kept the hot anions from pairing. So fast a quench leaves more disorder than a real glass has, and the composition may really crystallise or unmix.", "cell": "Number 2 of 6. One cell's values scatter about the glass's.", "atoms_in_the_cell": {"Al": 8, "Hf": 27, "O": 66}, "structure": {"method": "A learned potential's quench, last relaxed in r²SCAN+rVV10 by our DFT code.", "cubic_cell_side_angstrom": 10.591, "positions_angstrom": {"Al": [[7.35, 10.03, 0.67], [8.11, 10.2, 8.1], [6.44, 8.24, 9.13], [4.09, 7.95, 5.24], [7.23, 7.91, 6.1], [3.16, 7.9, 8.14], [9.27, 4.63, 2.44], [1.59, 4.71, 1.73]], "Hf": [[7.81, 1.89, 2.53], [1.61, 3.04, 6.97], [2.96, 0.32, 2.98], [0.38, 10.43, 8.6], [4.02, 4.97, 9.82], [0.4, 5.15, 8.91], [2.77, 0.14, 6.21], [10.39, 0.01, 1.44], [5.26, 4.88, 6.19], [9.85, 5.68, 5.85], [2.06, 2.49, 10.08], [5.75, 1.98, 8.34], [0.2, 2.26, 3.97], [8.53, 7.49, 3.23], [6.01, 10.56, 5.59], [8.91, 7.55, 10.54], [4.09, 9.68, 10.3], [1.55, 7.89, 0.14], [8.06, 2.38, 5.8], [7.67, 5.02, 8.27], [4.6, 4.13, 2.58], [5.04, 1.56, 0.99], [9.86, 9.72, 5.48], [1.46, 8.0, 3.35], [4.98, 7.65, 1.95], [2.29, 5.23, 5.13], [9.24, 2.6, 9.99]], "O": [[1.84, 1.7, 5.27], [5.7, 8.5, 5.32], [2.74, 4.76, 3.25], [4.72, 8.29, 8.81], [7.87, 9.33, 9.68], [4.86, 5.72, 1.21], [6.78, 6.21, 6.57], [9.75, 1.24, 5.64], [5.99, 8.67, 0.42], [9.5, 9.34, 7.48], [4.62, 0.7, 7.11], [8.66, 4.13, 6.57], [1.89, 9.74, 4.34], [4.19, 0.04, 4.64], [2.3, 9.19, 9.16], [5.73, 0.43, 9.87], [8.6, 8.92, 1.52], [7.42, 2.92, 9.06], [3.19, 8.68, 6.56], [7.22, 0.88, 7.14], [3.81, 6.35, 5.93], [1.49, 9.31, 1.7], [6.9, 8.92, 7.52], [6.5, 0.44, 1.89], [0.61, 3.86, 5.27], [0.97, 10.0, 6.7], [10.17, 8.75, 3.59], [4.27, 9.99, 1.78], [1.43, 6.56, 1.76], [9.43, 6.18, 7.75], [6.6, 7.51, 3.03], [8.57, 0.88, 0.66], [8.73, 3.32, 1.36], [1.22, 1.26, 2.47], [2.01, 1.3, 8.07], [8.96, 6.29, 1.56], [6.21, 3.2, 6.72], [3.49, 7.93, 0.56], [3.94, 2.09, 2.66], [0.46, 1.25, 10.46], [3.17, 0.91, 0.17], [0.95, 6.69, 4.79], [0.16, 3.1, 8.46], [0.31, 3.97, 2.71], [2.59, 6.51, 9.15], [3.06, 3.91, 0.86], [9.26, 0.9, 8.69], [9.09, 4.64, 9.64], [0.07, 6.77, 10.04], [5.43, 4.7, 4.23], [8.86, 7.52, 5.43], [9.46, 0.77, 3.08], [0.78, 4.07, 0.16], [7.87, 9.71, 5.2], [8.78, 3.07, 3.98], [10.48, 9.21, 10.29], [4.65, 2.86, 9.82], [6.13, 3.07, 1.74], [3.36, 3.83, 6.21], [6.77, 1.5, 4.46], [7.37, 6.77, 9.47], [2.55, 3.96, 8.74], [3.57, 7.72, 3.55], [1.13, 5.29, 6.99], [5.42, 5.07, 8.47], [8.99, 5.61, 3.9]]}}, "density": {"method": "The volume that VASP's r²SCAN+rVV10 gave after the learned potential's quench.", "known_error": "It was 4% from the measured density (root mean square) in 45 oxide glasses and dense films.", "g_per_cm3": 8.51}, "thermal_conductivity": {"method": "Calculated by the harmonic theory of Allen and Feldman, in r²SCAN+rVV10 without spin, by our plane-wave PAW DFT code. That relaxed the cell's atoms again at its volume, to 0.003 eV/Å, and found its force constants by perturbation theory, at 500 eV and Γ. They were interpolated to 4×4×4 wavevectors, with the long-ranged forces of the Born charges. A mode's diffusivity sums its couplings to the others by the heat flux, and we gave that sum's delta function a Gaussian's standard deviation of 1.2 meV, which is four spacings of the lower half of the modes. The modes have Bose–Einstein statistics, and the structure is frozen at every temperature. Anharmonicity, the long free paths of sound waves, any electrons' heat and a film's interfaces are left out.", "known_error": "It usually reads low, and it failed its check on films. For about 55 bulk oxide glasses at room temperature, it gave a median 0.8 of the measured value, and 0.65 to 1.1 for eight in ten. About a quarter of those were measured as diffusivities, which we multiplied by our own heat capacities. For 19 oxide and nitride films the median was 0.8 too, but that range was 0.5 to 1.6, and it predicted the changes between one laboratory's films no better than assuming none. In–Zn and In–Ga–Zn oxides read 0.45 to 0.75, and no oxide of Hf or Zr could be checked. Other temperatures are nearly unchecked, and the cold values can be much lower still, as Si₃N₄'s was at 100 K.", "cautions": ["Some of these results are doubtful; see the notes after them."], "at_300_k_w_per_m_k": 0.905, "along_x_y_and_z_at_300_k_w_per_m_k": [0.958, 0.859, 0.897], "by_temperature_w_per_m_k": {"100 K": 0.405, "150 K": 0.58, "200 K": 0.721, "250 K": 0.827, "300 K": 0.905, "400 K": 1.0, "500 K": 1.06, "600 K": 1.09}, "notes_on_the_results": {"cautions": ["In this cell, the Bragg reflections are near or over our limit for a glass, so there may be some crystalline order."]}}, "dielectric_response": {"method": "Perturbation theory in r²SCAN+rVV10 by our DFT code, on a shifted 2×2×2 mesh, with the ions' part from the harmonic modes at Γ. One soft mode can dominate that part in a cell.", "known_error": "These weren't themselves checked against measurements. In 356 oxide cells both constants were a median 2% above those of a method in VASP, whose static constant erred by about 25% against measured oxides. That one was 1.6 to 1.8 times too high for five of nine films with much La or Zr, and only 0.4 to 0.6 of the four highest measured constants, those of Nb₂O₅, SrTa₂O₆, LaLuO₃ and a bismuth borate.", "electronic_dielectric_constant": 4.15, "static_dielectric_constant": 19.8, "mean_born_charges_e": {"Al": 3.06, "Hf": 4.9, "O": -2.38}}, "run_times": ["r²SCAN+rVV10 relaxation, perturbation theory with a field and Allen–Feldman sums in our DFT code (101 atoms): 543 s on 16 vCPUs (AMD EPYC)."]}